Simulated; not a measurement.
{"formula": "CaLaMgGa", "space_group": "F-43m", "property": "Bader charges", "method": {"name": "r²SCAN, with Bader's analysis of the density", "program": "our DFT code", "known_error": "In our tests on over 100 crystals, our DFT code's and VASP's mean charges of an element differed by 0.01 e in the median, and by about 0.3 e at most, in perchlorates, where our DFT code's match a calculation with all the electrons."}, "notes": ["A Bader charge is not an oxidation state: in a salt it's usually smaller, and in an alloy it also counts how the atoms share the space.", "Our own script averages the atoms' charges, and gives any maximum of the density on a bond between two like atoms of a non-metal or metalloid to those atoms.", "Electrons between the atoms, as in an electride, count as an atom's unless the density has a maximum there."], "values": {"mean_charges_e": {"Ca": 1.27, "La": 0.93, "Mg": -0.33, "Ga": -1.87}, "mean_basin_volumes_Å3": {"Ca": 15.9, "La": 29.2, "Mg": 26.9, "Ga": 39.3}}, "structure": {"cell": {"a": 7.635}, "sites": [["Ca", "4a", 0, 0, 0], ["La", "4b", 0.5, 0.5, 0.5], ["Mg", "4c", 0.25, 0.25, 0.25], ["Ga", "4d", 0.75, 0.75, 0.75]], "relaxed_in": "r²SCAN", "starting_structure": "a calculated one from the Alexandria database"}, "ground_state": {"method": "r²SCAN", "program": "our DFT code", "energy_above_hull_meV_per_atom": 79, "magnetic_order": "none"}, "run_times": {"this_property": ["Our DFT code, r²SCAN single point with Bader charges (4 atoms, 12×12×12 k-mesh): 16 s on 4 vCPUs (AMD EPYC)."]}}